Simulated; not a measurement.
{"material": "amorphous SiO₂/largely crystalline HfO₂ with an oxide layer of 50% Tl and 50% Y", "family": "dipole layers between amorphous silica and largely crystalline hafnia", "design": {"dopant": "Y", "codopant": "Tl", "share": 50}, "added_cations_1e14_per_cm2": {"Tl": 3.63, "Y": 3.63}, "method": "Learned potentials made this structure. NEP89 quenched the two films, and PET-MAD relaxed them, and then, with every mass set to 25 u, melted the middle of the stack at 5000 K, held it at 3200 K for 4.5 ps, cooled it to 1400 K in 9 ps and then to 100 K, and relaxed it. r²SCAN at 500 eV (PAW, Γ point, dipole correction) then relaxed it for up to 12 steps, towards 0.12 eV/Å. Atoms tagged 0 stayed where the potentials put them, and those tagged 2 moved as one body. The undoped stacks' and crystalline oxides' values were calculated beforehand in the DFT code, with the same PAW files. A threshold shift is the vacuum step of a blank, which is the same stack with a layer of HfO₂, less this stack's.", "check_against_measurements": "This method missed its check: for six elements, differences between mean shifts were 0.32 V off, where 0.25 was allowed and predicting no change gives 0.44. That supports a large change's direction, and not its size. The other quantities are unchecked. No measured shift was compared for Tl. Measured with Y alone, in other stacks: −0.14 V for 0.1 nm of its oxide, and −0.22 V for 0.7 nm (Zheng et al., IEEE Transactions on Electron Devices, 2022).", "limits": "There is no silicon channel, gate metal or fixed charge, and the layer was put at the interface by hand. The potentials have no explicit long-range electrostatics. PET-MAD's energies favour large dipoles more than r²SCAN's do, so it probably exaggerates differences between layers. The slab's free faces can set its gap. The melt's height is fixed by an assumed volume for each oxide, which the added thickness mostly repeats.", "note": "This is one small glass. Its step scatters from glass to glass by 0.6 to 1.2 V, depending on the layer, so only the mean of many is a prediction. A state's shares are as the DFT code divides it among the atoms, and another division would give other shares.", "zero_of_the_shifts": "The blank only adds HfO₂ to HfO₂, which should shift nothing, yet its vacuum step lies 0.26 ± 0.05 V from that of the stack with no layer, for an unknown cause. So the zero of these shifts is unsure by about that much, and those from the blank were mostly more negative than the measured ones.", "threshold_shift_of_all_cells_V": {"mean": -0.823, "standard_error": 0.08, "cells": 124, "mean_from_the_stack_with_no_layer": -0.56}, "r2SCAN": {"vacuum_step_hafnia_less_silica_eV": -0.136, "slab_gap_eV": 4.061, "highest_filled_state_shares": {"O": 0.62, "Si": 0.01, "Hf": 0.03, "Y": 0.0, "Tl": 0.34}, "lowest_empty_state_shares": {"O": 0.37, "Si": 0.02, "Hf": 0.07, "Y": 0.03, "Tl": 0.52}, "threshold_shift_V": -1.408, "largest_force_left_eV_per_angstrom": 0.105, "dopants": {"Tl": {"effective_coordination_number": 3.26, "oxygen_bond_angstrom": 2.642, "share_of_its_oxygens_on_Si": 0.62, "share_of_its_oxygens_on_Hf": 0.38}, "Y": {"effective_coordination_number": 5.14, "oxygen_bond_angstrom": 2.239, "share_of_its_oxygens_on_Si": 0.42, "share_of_its_oxygens_on_Hf": 0.63}}, "Si_O_Si_bridges": 43, "oxygens_on_one_Si": 10, "O_O_bonds": 0}, "structure_from_the_learned_potentials": {"cell_angstrom": [10.5, 10.5, 29.0], "elements": "O Si Si Si O O O Si O O O O O O O Si O O Si Si O O Si O O Si O O Si O Si O Si O Si O O O Si O O O O O Si Si O O O Si O O O O Si O O Si O O O O O Si O Si O Si Si Si O O O O O Hf O Hf O O Hf Hf Hf Hf Hf O O O Hf O O O O Hf O Hf O O O O O O O O O O O O O Hf O Hf Hf O Hf Hf O O O O Hf Hf O O O Hf O O Hf O Hf Hf Hf O O O Hf O O O O Hf O O Y O Y Tl O O O Tl O O Y Y O Tl O Tl", "tags": "1110101001101010110001001000111010000111111011110110101010000101001110101111211111112121212222212212122212221221222111112111222111222211221221211111111111111111", "positions_angstrom": [[3.598, 6.918, 11.807], [7.997, 1.85, 10.541], [4.128, 6.692, 13.376], [6.634, 8.382, 7.371], [7.196, 3.782, 13.344], [3.826, 2.789, 8.686], [4.711, 9.83, 10.326], [9.465, 2.589, 8.139], [0.504, 2.255, 7.675], [4.957, 7.942, 13.908], [1.553, 7.149, 10.022], [0.215, 10.23, 7.632], [6.848, 0.904, 9.975], [9.564, 5.928, 5.951], [6.999, 9.276, 11.525], [0.152, 10.073, 5.997], [2.974, 2.508, 11.154], [9.832, 5.648, 10.269], [8.408, 1.641, 5.702], [4.251, 2.934, 7.146], [5.741, 6.997, 7.373], [7.012, 0.278, 18.871], [5.97, 5.375, 7.294], [7.142, 5.053, 6.23], [6.82, 5.626, 11.358], [5.689, 0.572, 5.964], [8.088, 7.968, 6.828], [10.138, 7.206, 8.262], [1.413, 2.098, 10.995], [0.72, 3.445, 10.379], [6.533, 4.445, 10.291], [8.391, 1.663, 7.337], [3.757, 3.494, 10.139], [6.766, 9.087, 8.813], [2.854, 0.858, 6.01], [1.548, 0.157, 5.338], [4.211, 0.313, 5.294], [1.344, 0.905, 9.88], [10.375, 7.161, 9.869], [7.599, 6.47, 13.694], [5.211, 3.664, 10.779], [1.353, 5.5, 11.958], [3.108, 4.992, 10.032], [4.683, 4.481, 6.847], [2.467, 6.172, 10.948], [7.028, 0.138, 15.471], [5.727, 0.21, 16.43], [9.331, 1.852, 9.605], [3.076, 2.492, 6.085], [0.109, 4.663, 11.242], [9.845, 4.116, 12.545], [6.43, 4.784, 8.73], [9.728, 8.146, 10.927], [9.149, 4.119, 7.742], [6.741, 5.304, 12.972], [2.651, 0.53, 7.62], [2.865, 6.319, 14.27], [9.586, 7.378, 6.728], [9.504, 0.503, 5.303], [8.792, 3.213, 5.303], [6.974, 1.133, 5.113], [9.325, 2.36, 14.303], [6.045, 9.573, 6.458], [7.886, 2.326, 13.538], [5.433, 1.809, 7.0], [8.686, 4.574, 6.248], [0.792, 1.886, 12.484], [6.309, 9.852, 10.19], [0.116, 2.989, 13.54], [1.196, 0.878, 8.254], [7.734, 3.43, 10.438], [10.424, 8.464, 5.831], [8.464, 4.345, 18.316], [3.183, 2.198, 18.166], [1.358, 2.497, 20.258], [8.466, 6.454, 18.431], [10.176, 1.227, 22.072], [3.173, 3.431, 19.737], [6.378, 8.051, 18.002], [8.197, 1.558, 12.127], [5.052, 1.011, 18.305], [10.252, 3.802, 19.584], [10.299, 9.161, 19.82], [6.563, 9.093, 19.736], [6.676, 5.006, 23.46], [0.999, 6.266, 16.544], [4.927, 8.958, 23.825], [5.004, 2.441, 20.22], [4.927, 7.59, 22.354], [4.619, 4.734, 19.217], [3.171, 3.756, 21.874], [6.675, 6.474, 22.066], [10.179, 3.755, 21.877], [10.175, 5.005, 23.463], [3.173, 1.226, 22.069], [9.751, 8.974, 16.234], [4.922, 3.709, 23.825], [1.428, 8.955, 23.826], [7.306, 9.292, 14.589], [10.174, 6.474, 22.07], [4.84, 10.254, 19.917], [1.427, 3.708, 23.837], [1.424, 0.898, 23.887], [8.425, 0.901, 23.886], [1.562, 10.28, 19.858], [8.422, 6.153, 23.884], [6.682, 3.754, 21.877], [4.926, 0.899, 23.879], [10.108, 5.849, 19.413], [4.926, 2.34, 22.353], [6.683, 9.003, 21.871], [1.354, 0.966, 18.222], [1.425, 7.59, 22.351], [1.424, 6.151, 23.884], [8.426, 7.592, 22.352], [1.321, 6.558, 18.423], [9.824, 0.278, 18.885], [1.794, 4.747, 19.083], [0.07, 2.59, 17.993], [4.9, 7.764, 20.236], [10.175, 10.252, 23.457], [3.204, 9.07, 19.67], [1.437, 7.795, 20.216], [8.442, 2.718, 20.186], [3.177, 6.475, 22.07], [6.678, 10.255, 23.456], [10.178, 9.004, 21.87], [10.155, 8.197, 14.444], [6.636, 3.819, 19.591], [10.296, 8.096, 18.09], [1.425, 2.342, 22.361], [8.427, 2.344, 22.358], [3.174, 10.251, 23.456], [8.43, 3.709, 23.835], [0.776, 10.278, 16.657], [8.425, 8.067, 20.075], [3.174, 5.004, 23.461], [6.679, 1.226, 22.066], [8.451, 0.145, 16.319], [4.927, 6.152, 23.887], [8.429, 8.958, 23.827], [5.013, 6.531, 18.454], [3.175, 9.003, 21.869], [3.17, 7.477, 18.278], [6.473, 7.424, 15.557], [1.065, 3.814, 14.482], [8.456, 1.734, 17.966], [2.959, 9.146, 15.8], [6.325, 2.649, 17.981], [6.798, 5.856, 19.378], [6.919, 1.434, 14.466], [3.495, 8.635, 8.694], [5.212, 6.009, 16.565], [8.466, 7.261, 16.561], [0.805, 6.029, 14.507], [8.47, 8.355, 12.731], [3.279, 10.247, 17.959], [4.613, 10.237, 12.764], [5.172, 5.398, 13.41], [3.944, 4.023, 15.686]]}, "structure_after_r2SCAN": {"cell_angstrom": [10.5, 10.5, 29.0], "elements": "O Si Si Si O O O Si O O O O O O O Si O O Si Si O O Si O O Si O O Si O Si O Si O Si O O O Si O O O O O Si Si O O O Si O O O O Si O O Si O O O O O Si O Si O Si Si Si O O O O O Hf O Hf O O Hf Hf Hf Hf Hf O O O Hf O O O O Hf O Hf O O O O O O O O O O O O O Hf O Hf Hf O Hf Hf O O O O Hf Hf O O O Hf O O Hf O Hf Hf Hf O O O Hf O O O O Hf O O Y O Y Tl O O O Tl O O Y Y O Tl O Tl", "tags": "1110101001101010110001001000111010000111111011110110101010000101001110101111211111112121212222212212122212221221222111112111222111222211221221211111111111111111", "positions_angstrom": [[3.627, 6.899, 11.742], [8.001, 1.823, 10.52], [4.143, 6.621, 13.31], [6.634, 8.382, 7.371], [7.201, 3.725, 13.298], [3.826, 2.789, 8.686], [4.694, 9.84, 10.296], [9.465, 2.589, 8.139], [0.504, 2.255, 7.675], [4.983, 7.858, 13.844], [1.559, 7.138, 10.003], [0.215, 10.23, 7.632], [6.834, 0.902, 9.954], [9.564, 5.928, 5.951], [6.978, 9.258, 11.496], [0.152, 10.073, 5.997], [2.96, 2.527, 11.148], [9.834, 5.661, 10.284], [8.408, 1.641, 5.702], [4.251, 2.934, 7.146], [5.741, 6.997, 7.373], [7.044, 0.096, 18.748], [5.97, 5.375, 7.294], [7.142, 5.053, 6.23], [6.858, 5.602, 11.334], [5.689, 0.572, 5.964], [8.088, 7.968, 6.828], [10.138, 7.206, 8.262], [1.41, 2.089, 10.971], [0.705, 3.426, 10.34], [6.548, 4.422, 10.281], [8.391, 1.663, 7.337], [3.766, 3.492, 10.136], [6.766, 9.087, 8.813], [2.854, 0.858, 6.01], [1.548, 0.157, 5.338], [4.211, 0.313, 5.294], [1.354, 0.887, 9.871], [10.385, 7.164, 9.862], [7.601, 6.397, 13.68], [5.224, 3.647, 10.771], [1.38, 5.462, 11.91], [3.124, 4.985, 9.982], [4.683, 4.481, 6.847], [2.482, 6.153, 10.908], [7.052, 0.024, 15.364], [5.75, 0.022, 16.315], [9.336, 1.82, 9.588], [3.076, 2.492, 6.085], [0.118, 4.643, 11.216], [9.869, 4.098, 12.529], [6.43, 4.784, 8.73], [9.74, 8.182, 10.881], [9.149, 4.119, 7.742], [6.75, 5.248, 12.944], [2.651, 0.53, 7.62], [2.869, 6.235, 14.175], [9.586, 7.378, 6.728], [9.504, 0.503, 5.303], [8.792, 3.213, 5.303], [6.974, 1.133, 5.113], [9.336, 2.325, 14.271], [6.045, 9.573, 6.458], [7.897, 2.277, 13.511], [5.433, 1.809, 7.0], [8.686, 4.574, 6.248], [0.768, 1.836, 12.437], [6.291, 9.857, 10.178], [0.129, 2.941, 13.507], [1.196, 0.878, 8.254], [7.751, 3.405, 10.402], [10.424, 8.464, 5.831], [8.5, 4.175, 18.182], [3.217, 2.029, 18.031], [1.394, 2.303, 20.098], [8.51, 6.282, 18.294], [10.21, 1.032, 21.925], [3.206, 3.265, 19.593], [6.386, 7.891, 17.862], [8.212, 1.523, 12.098], [5.086, 0.843, 18.21], [10.287, 3.632, 19.448], [10.335, 8.992, 19.692], [6.597, 8.912, 19.606], [6.71, 4.811, 23.313], [0.993, 6.174, 16.424], [4.961, 8.763, 23.678], [5.037, 2.251, 20.065], [4.961, 7.395, 22.208], [4.662, 4.553, 19.074], [3.206, 3.561, 21.728], [6.71, 6.279, 21.919], [10.213, 3.56, 21.731], [10.209, 4.81, 23.316], [3.208, 1.031, 21.922], [9.802, 8.835, 16.146], [4.957, 3.514, 23.678], [1.462, 8.76, 23.679], [7.288, 9.226, 14.422], [10.209, 6.279, 21.923], [4.876, 10.067, 19.799], [1.462, 3.513, 23.69], [1.459, 0.702, 23.74], [8.46, 0.706, 23.739], [1.598, 10.093, 19.722], [8.456, 5.958, 23.737], [6.717, 3.558, 21.73], [4.961, 0.704, 23.732], [10.142, 5.671, 19.277], [4.96, 2.145, 22.207], [6.717, 8.808, 21.724], [1.394, 0.819, 18.123], [1.459, 7.394, 22.205], [1.459, 5.956, 23.737], [8.46, 7.397, 22.205], [1.358, 6.388, 18.306], [9.861, 0.1, 18.746], [1.827, 4.566, 18.925], [0.097, 2.425, 17.856], [4.938, 7.573, 20.091], [10.21, 10.057, 23.311], [3.24, 8.886, 19.535], [1.47, 7.612, 20.074], [8.477, 2.533, 20.038], [3.212, 6.28, 21.923], [6.712, 10.06, 23.309], [10.212, 8.809, 21.724], [10.15, 8.096, 14.334], [6.676, 3.651, 19.454], [10.34, 7.93, 17.972], [1.459, 2.147, 22.214], [8.462, 2.149, 22.212], [3.209, 10.056, 23.309], [8.465, 3.514, 23.689], [0.817, 10.13, 16.538], [8.458, 7.879, 19.927], [3.209, 4.809, 23.314], [6.714, 1.031, 21.92], [8.477, -0.02, 16.2], [4.962, 5.956, 23.74], [8.463, 8.763, 23.681], [5.04, 6.347, 18.32], [3.209, 8.808, 21.722], [3.205, 7.292, 18.139], [6.47, 7.387, 15.53], [1.118, 3.736, 14.425], [8.491, 1.57, 17.854], [2.954, 9.043, 15.687], [6.373, 2.473, 17.849], [6.837, 5.686, 19.226], [6.942, 1.384, 14.445], [3.5, 8.643, 8.699], [5.279, 5.846, 16.427], [8.492, 7.142, 16.445], [0.803, 5.953, 14.411], [8.458, 8.273, 12.68], [3.324, 10.074, 17.841], [4.676, 10.176, 12.797], [5.165, 5.314, 13.316], [3.947, 3.887, 15.553]]}, "run_times": ["melt and quench of 2 cells with the learned potential PET-MAD, 64 runs (160 atoms): 2,143 to 5,660 s each on 4 vCPUs (AMD EPYC, Intel Xeon).", "r²SCAN relaxation, 124 runs (160 atoms): 97 to 1,588 s each on 16 vCPUs (AMD EPYC, Intel Xeon).", "HSE06 single point, 4 runs (160 atoms): 531 to 1,010 s each on 16 vCPUs (AMD EPYC, Intel Xeon)."]}